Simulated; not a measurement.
{"material": "amorphous SiO₂/largely crystalline HfO₂ with an oxide layer of 75% In and 25% Sr", "family": "dipole layers between amorphous silica and largely crystalline hafnia", "design": {"dopant": "In", "codopant": "Sr", "share": 25}, "added_cations_1e14_per_cm2": {"In": 5.44, "Sr": 1.81}, "method": "Learned potentials made this structure. NEP89 quenched the two films, and PET-MAD relaxed them, and then, with every mass set to 25 u, melted the middle of the stack at 5000 K, held it at 3200 K for 4.5 ps, cooled it to 1400 K in 9 ps and then to 100 K, and relaxed it. r²SCAN at 500 eV (PAW, Γ point, dipole correction) then relaxed it for up to 12 steps, towards 0.12 eV/Å. Atoms tagged 0 stayed where the potentials put them, and those tagged 2 moved as one body. The undoped stacks' and crystalline oxides' values were calculated beforehand in the DFT code, with the same PAW files. A threshold shift is the vacuum step of a blank, which is the same stack with a layer of HfO₂, less this stack's.", "check_against_measurements": "This method missed its check: for six elements, differences between mean shifts were 0.32 V off, where 0.25 was allowed and predicting no change gives 0.44. That supports a large change's direction, and not its size. The other quantities are unchecked. No measured shift was compared for In. Measured with Sr alone, in other stacks: the most negative of five caps of unknown dose (Kirsch et al., Applied Physics Letters, 2008), whose shifts were 0.25 to 0.6 V in size (Sivasubramani et al., VLSI Symposium 2007).", "limits": "There is no silicon channel, gate metal or fixed charge, and the layer was put at the interface by hand. The potentials have no explicit long-range electrostatics. PET-MAD's energies favour large dipoles more than r²SCAN's do, so it probably exaggerates differences between layers. The slab's free faces can set its gap. The melt's height is fixed by an assumed volume for each oxide, which the added thickness mostly repeats.", "note": "This is one small glass. Its step scatters from glass to glass by 0.6 to 1.2 V, depending on the layer, so only the mean of many is a prediction. A state's shares are as the DFT code divides it among the atoms, and another division would give other shares.", "zero_of_the_shifts": "The blank only adds HfO₂ to HfO₂, which should shift nothing, yet its vacuum step lies 0.26 ± 0.05 V from that of the stack with no layer, for an unknown cause. So the zero of these shifts is unsure by about that much, and those from the blank were mostly more negative than the measured ones.", "threshold_shift_of_all_cells_V": {"mean": -0.549, "standard_error": 0.076, "cells": 127, "mean_from_the_stack_with_no_layer": -0.278}, "r2SCAN": {"vacuum_step_hafnia_less_silica_eV": -1.797, "slab_gap_eV": 0.88, "highest_filled_state_shares": {"O": 0.94, "Si": 0.04, "Hf": 0.0, "Sr": 0.01, "In": 0.0}, "lowest_empty_state_shares": {"O": 0.49, "Si": 0.02, "Hf": 0.03, "Sr": 0.0, "In": 0.46}, "threshold_shift_V": -0.064, "largest_force_left_eV_per_angstrom": 0.294, "dopants": {"In": {"effective_coordination_number": 4.13, "oxygen_bond_angstrom": 2.097, "share_of_its_oxygens_on_Si": 0.32, "share_of_its_oxygens_on_Hf": 0.73}, "Sr": {"effective_coordination_number": 6.07, "oxygen_bond_angstrom": 2.539, "share_of_its_oxygens_on_Si": 0.31, "share_of_its_oxygens_on_Hf": 0.69}}, "Si_O_Si_bridges": 43, "oxygens_on_one_Si": 10, "O_O_bonds": 0}, "structure_from_the_learned_potentials": {"cell_angstrom": [10.5, 10.5, 29.0], "elements": "O O O O Si O Si O O O O O Si O O Si Si Si O Si Si O O O Si O Si O O Si O O O Si O O O O O Si Si O O Si O O O O O Si Si O O O O O O Si Si O Si O O O Si Si O O Si O O Si O Hf Hf O O O O O O O O O O O O Hf O O Hf Hf O O O Hf Hf O O Hf O Hf Hf O Hf Hf Hf Hf O O Hf O Hf O O O O O O O O O O Hf O O O O Hf Hf Hf Hf O O O O Hf O Hf O O Hf O O O Sr O In O O O O O Sr O In In In O O In O In", "tags": "0100111100100001010001101111000100100000111011001000101111110001101011012121122222111221122212221112111211211122221211112111212221121222222121111111111111111111111", "positions_angstrom": [[7.958, 3.794, 7.61], [6.182, 8.705, 10.062], [5.118, 6.359, 5.31], [9.864, 5.05, 6.059], [3.016, 9.267, 9.659], [0.673, 3.225, 9.728], [6.351, 3.793, 11.261], [4.781, 9.178, 12.422], [9.252, 0.925, 7.761], [0.346, 1.408, 5.628], [4.788, 4.132, 11.56], [6.62, 9.999, 7.624], [1.799, 3.466, 8.572], [5.679, 4.941, 7.399], [5.818, 0.955, 5.451], [0.064, 6.834, 13.469], [1.825, 1.175, 6.306], [6.193, 8.951, 11.696], [1.164, 7.209, 6.517], [4.845, 2.131, 6.002], [5.746, 4.946, 5.766], [6.451, 3.682, 9.663], [4.291, 1.682, 11.183], [1.703, 10.051, 6.311], [0.994, 4.015, 11.105], [7.218, 5.006, 11.867], [7.901, 6.456, 11.763], [6.961, 2.427, 11.889], [5.318, 7.782, 7.64], [0.31, 5.913, 7.091], [3.46, 8.271, 5.965], [6.351, 4.443, 15.923], [8.858, 8.914, 8.79], [5.643, 9.071, 8.573], [3.003, 7.728, 10.398], [2.117, 8.838, 8.39], [7.311, 4.863, 5.301], [4.976, 3.59, 5.25], [1.847, 2.175, 7.594], [2.095, 8.552, 6.792], [9.452, 7.536, 9.346], [10.465, 0.083, 10.003], [7.97, 0.819, 9.978], [9.296, 1.217, 6.132], [3.213, 5.235, 15.678], [3.235, 3.523, 9.384], [4.357, 10.012, 8.891], [9.771, 6.56, 8.116], [8.363, 6.757, 10.254], [6.4, 3.652, 8.083], [5.002, 7.804, 6.04], [8.697, 2.614, 5.556], [0.294, 7.75, 10.256], [8.28, 0.032, 5.582], [9.207, 1.253, 12.428], [7.141, 10.208, 12.114], [2.033, 0.341, 13.856], [9.178, 0.057, 9.128], [7.833, 1.08, 11.573], [10.255, 4.157, 12.067], [6.719, 10.214, 5.987], [3.318, 1.574, 5.728], [5.481, 2.404, 7.512], [1.584, 5.461, 10.606], [9.803, 8.704, 15.599], [8.514, 4.124, 6.113], [2.439, 10.157, 10.841], [6.064, 8.851, 5.362], [3.646, 3.119, 10.947], [6.859, 7.581, 12.291], [1.253, 4.799, 7.823], [1.624, 7.03, 10.879], [6.36, 2.443, 21.927], [8.71, 2.39, 19.772], [7.825, 2.441, 23.319], [6.641, 9.232, 18.197], [10.386, 3.891, 20.115], [1.107, 5.943, 21.93], [1.108, 9.448, 21.926], [1.11, 2.446, 21.936], [9.083, 9.456, 21.729], [3.872, 7.697, 23.686], [9.357, 9.25, 18.58], [3.831, 1.93, 15.272], [0.98, 3.036, 14.784], [6.678, 4.189, 23.749], [3.835, 9.458, 21.73], [1.066, 2.595, 18.889], [8.704, 5.476, 17.142], [3.87, 4.195, 23.696], [5.248, 7.692, 22.22], [7.83, 5.94, 23.318], [5.242, 4.311, 20.208], [1.433, 7.696, 23.738], [9.086, 2.444, 21.737], [5.242, 0.694, 22.219], [6.742, 5.679, 19.696], [4.205, 9.903, 17.895], [9.517, 10.273, 15.467], [10.492, 0.696, 22.221], [2.52, 1.424, 19.475], [1.365, 4.721, 16.029], [4.905, 8.042, 18.183], [6.683, 7.691, 23.745], [1.881, 6.019, 19.617], [7.789, 9.071, 19.812], [7.83, 9.445, 23.315], [1.962, 1.478, 15.555], [10.393, 1.096, 20.001], [7.636, 0.653, 19.687], [2.58, 5.943, 23.315], [6.357, 9.443, 21.93], [2.578, 2.445, 23.324], [9.117, 4.195, 23.693], [9.639, 2.586, 17.919], [1.426, 0.693, 23.748], [8.535, 7.835, 16.192], [2.486, 4.08, 19.584], [3.126, 7.348, 18.922], [5.252, 7.691, 16.149], [9.117, 0.693, 23.694], [0.409, 7.388, 19.887], [5.841, 6.113, 18.065], [9.766, 7.105, 17.993], [6.674, 0.694, 23.744], [5.803, 7.699, 20.135], [3.868, 0.696, 23.692], [1.429, 4.197, 23.75], [10.495, 7.696, 22.217], [5.837, 0.641, 18.253], [7.96, 3.532, 16.85], [10.494, 4.193, 22.224], [8.236, 7.082, 19.396], [9.084, 5.946, 21.733], [9.122, 7.697, 23.686], [3.837, 5.941, 21.733], [2.579, 9.448, 23.314], [3.835, 2.448, 21.738], [5.242, 4.19, 22.224], [7.594, 3.917, 19.097], [6.359, 5.939, 21.933], [4.024, 2.703, 19.662], [8.734, 3.2, 15.171], [5.142, 0.981, 20.095], [10.256, 8.31, 14.089], [1.781, 9.66, 18.967], [2.266, 3.269, 11.82], [3.566, 0.327, 12.489], [0.904, 5.71, 17.839], [7.39, 1.518, 17.189], [0.456, 5.815, 14.619], [4.934, 2.499, 17.884], [0.427, 8.235, 16.697], [0.361, 9.952, 12.161], [9.181, 6.485, 12.734], [9.768, 2.891, 13.537], [4.482, 3.623, 16.143], [3.637, 7.424, 14.724], [1.323, 7.214, 12.484], [1.018, 0.771, 17.243], [6.939, 6.465, 16.244], [2.033, 3.149, 17.115], [9.362, 0.506, 17.345]]}, "structure_after_r2SCAN": {"cell_angstrom": [10.5, 10.5, 29.0], "elements": "O O O O Si O Si O O O O O Si O O Si Si Si O Si Si O O O Si O Si O O Si O O O Si O O O O O Si Si O O Si O O O O O Si Si O O O O O O Si Si O Si O O O Si Si O O Si O O Si O Hf Hf O O O O O O O O O O O O Hf O O Hf Hf O O O Hf Hf O O Hf O Hf Hf O Hf Hf Hf Hf O O Hf O Hf O O O O O O O O O O Hf O O O O Hf Hf Hf Hf O O O O Hf O Hf O O Hf O O O Sr O In O O O O O Sr O In In In O O In O In", "tags": "0100111100100001010001101111000100100000111011001000101111110001101011012121122222111221122212221112111211211122221211112111212221121222222121111111111111111111111", "positions_angstrom": [[7.958, 3.794, 7.61], [6.079, 8.668, 10.117], [5.118, 6.359, 5.31], [9.864, 5.05, 6.059], [3.04, 9.266, 9.634], [0.696, 3.241, 9.741], [6.357, 3.835, 11.251], [4.682, 8.874, 12.617], [9.252, 0.925, 7.761], [0.346, 1.408, 5.628], [4.792, 4.191, 11.547], [6.62, 9.999, 7.624], [1.799, 3.466, 8.572], [5.679, 4.941, 7.399], [5.818, 0.955, 5.451], [0.08, 7.128, 13.344], [1.825, 1.175, 6.306], [6.119, 8.876, 11.729], [1.164, 7.209, 6.517], [4.845, 2.131, 6.002], [5.746, 4.946, 5.766], [6.461, 3.697, 9.664], [4.395, 1.728, 11.063], [1.703, 10.051, 6.311], [1.026, 4.008, 11.127], [7.234, 5.042, 11.874], [7.942, 6.464, 11.713], [6.942, 2.469, 11.889], [5.318, 7.782, 7.64], [0.31, 5.913, 7.091], [3.46, 8.271, 5.965], [6.457, 5.016, 15.652], [8.858, 8.914, 8.79], [5.643, 9.071, 8.573], [3.039, 7.727, 10.358], [2.117, 8.838, 8.39], [7.311, 4.863, 5.301], [4.976, 3.59, 5.25], [1.847, 2.175, 7.594], [2.095, 8.552, 6.792], [9.459, 7.54, 9.331], [10.539, 0.106, 9.914], [7.97, 0.697, 10.034], [9.296, 1.217, 6.132], [3.342, 5.772, 14.95], [3.244, 3.565, 9.364], [4.357, 10.012, 8.891], [9.771, 6.56, 8.116], [8.294, 6.8, 10.193], [6.4, 3.652, 8.083], [5.002, 7.804, 6.04], [8.697, 2.614, 5.556], [0.29, 7.719, 10.273], [8.28, 0.032, 5.582], [9.062, 1.153, 12.473], [6.734, 10.325, 12.129], [2.262, 0.436, 13.827], [9.205, 0.044, 9.117], [7.707, 1.064, 11.58], [10.258, 4.087, 12.046], [6.719, 10.214, 5.987], [3.318, 1.574, 5.728], [5.481, 2.404, 7.512], [1.634, 5.476, 10.727], [9.986, 9.219, 15.314], [8.514, 4.124, 6.113], [2.594, 10.16, 10.874], [6.064, 8.851, 5.362], [3.684, 3.155, 10.9], [6.917, 7.595, 12.35], [1.253, 4.799, 7.823], [1.656, 7.062, 10.872], [6.686, 2.986, 21.597], [9.056, 2.994, 19.454], [8.151, 2.983, 22.99], [6.918, 9.727, 17.918], [10.731, 4.434, 19.773], [1.433, 6.486, 21.601], [1.433, 9.99, 21.597], [1.436, 2.989, 21.607], [9.409, 9.999, 21.4], [4.197, 8.24, 23.356], [9.714, 9.765, 18.264], [4.041, 2.354, 14.768], [1.018, 3.288, 14.65], [7.003, 4.731, 23.419], [4.16, 10.0, 21.401], [1.41, 3.098, 18.574], [8.906, 6.023, 16.854], [4.195, 4.738, 23.367], [5.573, 8.234, 21.891], [8.156, 6.483, 22.989], [5.547, 4.868, 19.866], [1.758, 8.238, 23.409], [9.411, 2.987, 21.408], [5.567, 1.236, 21.889], [7.014, 6.262, 19.39], [4.496, 10.428, 17.547], [9.92, 10.823, 15.161], [10.817, 1.239, 21.892], [2.871, 1.961, 19.164], [1.548, 5.105, 15.708], [5.144, 8.566, 17.906], [7.008, 8.234, 23.415], [2.166, 6.494, 19.315], [8.152, 9.644, 19.486], [8.156, 9.988, 22.986], [2.213, 1.842, 15.311], [10.735, 1.654, 19.656], [8.032, 1.213, 19.258], [2.905, 6.486, 22.986], [6.683, 9.985, 21.601], [2.904, 2.987, 22.995], [9.443, 4.738, 23.363], [9.932, 3.178, 17.562], [1.751, 1.236, 23.418], [8.679, 8.486, 15.974], [2.822, 4.586, 19.196], [3.386, 7.84, 18.593], [5.384, 8.135, 15.698], [9.442, 1.235, 23.364], [0.705, 7.867, 19.514], [6.151, 6.73, 17.72], [10.059, 7.59, 17.698], [7.0, 1.236, 23.415], [5.999, 8.199, 19.809], [4.193, 1.239, 23.363], [1.755, 4.74, 23.421], [10.82, 8.239, 21.888], [6.161, 1.145, 17.903], [8.09, 4.067, 16.598], [10.819, 4.735, 21.895], [8.523, 7.647, 19.108], [9.41, 6.489, 21.404], [9.447, 8.24, 23.357], [4.163, 6.484, 21.403], [2.904, 9.991, 22.985], [4.16, 2.991, 21.409], [5.568, 4.732, 21.894], [7.871, 4.469, 18.811], [6.684, 6.482, 21.604], [4.387, 3.233, 19.334], [8.78, 3.838, 14.878], [5.513, 1.521, 19.747], [10.181, 8.641, 13.789], [2.077, 10.196, 18.796], [2.307, 3.215, 11.799], [3.748, 0.437, 12.449], [1.204, 6.134, 17.482], [7.685, 2.001, 16.784], [0.392, 6.2, 14.577], [5.279, 3.014, 17.522], [0.654, 8.668, 16.306], [0.497, 10.231, 12.06], [9.304, 6.593, 12.552], [9.726, 2.818, 13.502], [4.672, 4.0, 15.744], [4.196, 7.508, 14.19], [1.478, 7.39, 12.492], [1.327, 1.32, 17.046], [7.215, 7.008, 15.925], [2.554, 3.646, 16.709], [9.655, 1.058, 17.093]]}, "run_times": ["melt and quench of 2 cells with the learned potential PET-MAD, 64 runs (163 atoms): 2,027 to 4,912 s each on 4 vCPUs (AMD EPYC, Intel Xeon).", "r²SCAN relaxation, 127 runs (163 atoms): 136 to 1,043 s each on 16 vCPUs (AMD EPYC, Intel Xeon).", "HSE06 single point, 4 runs (163 atoms): 420 to 833 s each on 16 vCPUs (AMD EPYC, Intel Xeon)."]}